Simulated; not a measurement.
{"step": "Mo(N(CH3)2)4* → Mo(CH3NCH2)(N(CH3)2)3* + H*", "covered_by": "NH*, 8 in the cell, or 4.6 a nm²", "face": "Mo(110)", "about": "Part of a network of reactions for the thermal atomic layer deposition of Mo on itself. The slab was cut from the crystal at rev-vdW-DF2's lattice (a = 3.149 Å), and is 6.7 Å thick, with its lowest 50% of atoms held. In rev-vdW-DF2's tests of this slab with Cl, CO and an adatom, a finer k-mesh than the energies' moved an energy of adsorption by up to 0.03 eV (1.5%), a wider cell (where the site was the same) by 0.02 eV (0.8%), and more held layers by 0.02 eV (0.9%), where the percentages are of those energies' mean size. ", "method": "Plane-wave PAW DFT in our DFT code. rev-vdW-DF2 made the structures and vibrations, from starts that learned potentials proposed, and r²SCAN+rVV10, optB88-vdW and RPBE are single points on those structures. optB88-vdW is close kin to rev-vdW-DF2, so their agreement shows little. RPBE has no dispersion, so it binds large fragments too weakly, to the slab and to each other. A star marks what is adsorbed. Energies are electronic, with no zero-point energy unless they say so. PET-MAD ran with D3 dispersion. The slab is Mo100, with its lowest 50 atoms held, in a cell of 1.75 nm² by 25 Å, with a dipole correction. Its k-mesh is 2×2 shifted for structures and 3×3 for energies, which are extrapolated from a Gaussian smearing of 0.2 eV. Each energy had a search for lower electronic states. rev-vdW-DF2's also tested for a magnet, and the other methods have spin only where it found one. In a bond or a structure the slab's atoms are marked (s) and the layer's (l), and z is from the slab's highest atom under the layer alone. Atoms count as bonded within 1.22 times the sum of their covalent radii plus 0.1 Å, and hollows of different stacking aren't told apart. Wavenumbers are with the slab held still, so by the reduced mass the stretch of a bond to one of its atoms is too low, by up to about half where that atom is much the lighter. The layer is held still too, so the stretch of a heavy atom's bond to one of its light atoms can be several times too low. The layer's copies are spectators, and whatever the equation names is added to them. Every structure has that same count, which stay whole on the slab but are arranged anew, and its energy is taken against the layer alone, as its own search arranged it, which needn't be the lowest way. What is added can squeeze the spectators into the rest of a small cell, which can cost more than on a wide face at this coverage. Only a metal atom that is added, bare or in a complex, may bond to spectators, and not if one of its ligands is their like. Any other bond to one counts as another species, and so as another step. Whether such a layer would form, or last at a process's temperature, isn't tested here. Each reactant and product is at its lowest found, in a cell of its own with the whole layer. But Mo(N(CH3)2)4* was sought by landing the free molecule, so a lower form may lie behind a barrier. A path may pass through such a form, and the values still count from the given one.", "the_layer_alone_in_rev-vdW-DF2": {"copies_by_their_bonds": {"N to 3 Mo": 6, "N to 4 Mo": 2}}, "search": "The learned potential PET-MAD began 18 scans and 40 guesses with the bonds half made, tried tops in 64 further arrangements of the spectators, and refined the lowest. DFT tried 3 of its lowest paths, and a lower one may exist. Moves between sites, of the spectators too, are taken to be faster than the step.", "known_errors": ["Against 15 barriers of small molecules on Ru, Rh, Ir and NiAl, derived from measurements (three are those of functionals that match molecular beams, one of them RPBE), the mean absolute error was 0.41 eV (46% of the mean size) in rev-vdW-DF2, 0.50 (55%) in r²SCAN+rVV10, 0.35 (39%) in optB88-vdW and 0.16 (18%) in RPBE. On average rev-vdW-DF2 put the 7 from the gas 0.56 eV (77%) too low, the 5 splittings on the surface 0.29 eV (31%) too low and the 3 recombinations 0.28 eV (22%) too high. In rev-vdW-DF2, 29 differences between them of over 0.2 eV (0.87 on average) were 58% off, and 86% had the right sign. So rev-vdW-DF2 missed our pass mark (0.2 eV and 25%, with differences under 50% off and 85% right in sign). RPBE met it. Trends between faces are barely tested. No measured case had a halogen, a precursor or a large ligand, or was on Mo or a silicide.", "In all 26 whole reactions that were checked against tabulated enthalpies (of metal halides, carbonyls and RuO₄), all four methods put the way from the gaseous precursor to the film too far uphill, by a mean 1.6 to 1.9 eV a molecule (47% to 57% of the mean size). Their spread doesn't show this error, and how it's shared among the steps is unknown.", "That check is of clean faces. Among spectators only two values were checked, water's binding among O on Ru and CO's barrier to burning among O on Rh (with 0.44 of a layer, against the measured 0.5), and the mean absolute error was 0.18 eV (20% of the mean size) in rev-vdW-DF2, 0.33 (37%) in r²SCAN+rVV10, 0.18 (21%) in optB88-vdW and 0.27 (30%) in RPBE. These are too few for a pass.", "A lower arrangement may exist. A fragment that is no step's reactant has seldom had such a start.", "Of 161 random states and tops on covered faces, a search twice as long from another seed found one lower by over 0.1 eV for 29 (18%), by 1.12 eV at most, and only a higher one for 25. It found one for 1 of the 2 that had none.", "In 14 random cases with no spin in the narrower cells, VASP's r²SCAN+rVV10 gave the saddles' heights over their two ends within 0.008 eV of this program's on average (1.0% of their mean size), and 0.04 eV at worst."], "outcome": "The top is a saddle that was converged on DFT's forces, with a negative curvature along its mode. DFT relaxations from its two sides gave the structures before and after it. Those could stop at 0.05 eV/Å, so either may be a shelf and no true minimum.", "top_above_the_reactants_eV": {"covered": {"rev-vdW-DF2": 0.37, "r²SCAN+rVV10": 0.45, "optB88-vdW": 0.43}, "clean": {"rev-vdW-DF2": 0.39, "optB88-vdW": 0.45, "RPBE": 0.21}}, "top_above_the_free_molecule_eV": {"covered": {"rev-vdW-DF2": -2.55, "r²SCAN+rVV10": -2.72, "optB88-vdW": -2.5, "RPBE": 0.93, "range": "3.65 eV, 168% of their mean size (0.22 eV without RPBE)", "signs": "differ, but only by RPBE's"}, "clean": {"rev-vdW-DF2": -3.62, "r²SCAN+rVV10": -3.97, "optB88-vdW": -3.53, "RPBE": -0.26}}, "rise_of_the_top_from_the_clean_face_eV": {"rev-vdW-DF2": 1.07, "r²SCAN+rVV10": 1.25, "optB88-vdW": 1.02, "RPBE": 1.19, "range": "0.23 eV, 20% of their mean size (0.23 eV without RPBE)", "signs": "agree"}, "entrance": "PET-MAD pressed the molecule through the layer onto the slab and lifted it off in several ways, and DFT relaxed only the highest point of the lowest one or two, with the height of its centre held and springs that keep its bonds from stretching far, which can raise it. A point whose layer then moved by over 0.8 Å is passed over, so the easiest way in may be lower. It lay 3.8 Å from the slab, and at -0.42 eV against the free molecule in rev-vdW-DF2. So no clear barrier over the gas was seen, but the potential may hide one further in. The layer moved by up to 0.4 Å in that relaxation, so a point further in may lie higher.", "rates": {"about": "By transition-state theory, at kT/h over the highest in free energy of the top and the two sides, with no tunnelling, diffusion or count of equivalent paths. Where two fragments meet, a constant is per site, and is to be multiplied by both coverages. The adsorbate's atoms vibrate harmonically on a rigid slab, with imaginary modes and those under 50 cm⁻¹ raised to that, which understates the entropy of what is loosely bound. They leave out the layer's own vibrations and the entropy of its arrangements. The products apart have no energy here, so no rise to them is counted.", "°C": [200, 300, 400], "forward": {"rev-vdW-DF2_zero_point_change_to_the_top_eV": -0.16, "rev-vdW-DF2_prefactor_over_the_top_at_300_°C_per_s": "5.1e+12", "log10_rate_constant_per_s": {"rev-vdW-DF2": [10.4, 10.8, 11.2], "r²SCAN+rVV10": [9.5, 10.1, 10.6], "optB88-vdW": [9.7, 10.3, 10.7], "RPBE": [9.6, 10.2, 10.6], "range": [0.9, 0.7, 0.6], "range_without_RPBE": [0.9, 0.7, 0.6]}}, "from_the_gas": {"about": "Of an ideal gas that is trapped at every collision, and then either leaves or takes this step, on 15 sites a nm². It assumes a free way to where the path begins, which may be a ready hole in the layer, so the real chance may be orders of magnitude lower.", "collisions_per_site_and_s_at_10_Pa": [4900.0, 4400.0, 4100.0], "log10_chance_per_collision_if_the_way_in_is_free": {"rev-vdW-DF2": [0.0, 0.0, 0.0], "r²SCAN+rVV10": [0.0, 0.0, 0.0], "optB88-vdW": [0.0, 0.0, 0.0], "RPBE": [-17.9, -16.3, -15.1], "range": [17.9, 16.3, 15.1], "range_without_RPBE": [0.0, 0.0, 0.0]}}}, "in_rev-vdW-DF2": {"apart": {"Mo(N(CH3)2)4*": "Mo to 3 Mo; N to 1 Mo (×3)"}, "along_the_path": {"before": {"eV_against_the_top_on_the_structures_mesh": -0.37, "parting_C20–H21_Å": 1.14, "bonded": "Mo to 3 Mo; N to 1 Mo (×3)"}, "top": {"eV_against_the_top_on_the_structures_mesh": 0.0, "parting_C20–H21_Å": 1.51, "bonded": "Mo to 3 Mo; N to 1 Mo (×3); C to 1 Mo; H to 1 Mo"}, "after": {"eV_against_the_top_on_the_structures_mesh": -1.11, "parting_C20–H21_Å": 2.87, "bonded": "Mo to 3 Mo; N to 1 Mo (×3); C to 2 Mo; H to 3 Mo; H to 1 Mo"}}, "at_the_top": {"bonds_to_the_slab_Å": {"Mo1–Mo(s)": [2.63, 2.87, 2.88], "N6–Mo(s)": [2.25], "N15–Mo(s)": [2.24], "C20–Mo(s)": [2.45], "H21–Mo(s)": [1.84], "N24–Mo(s)": [2.17]}, "own_bonds_Å": {"Mo1–N6": 2.11, "C2–N6": 1.47, "N6–C7": 1.48, "Mo1–N15": 2.08, "C11–N15": 1.48, "N15–C16": 1.47, "Mo1–N24": 2.21, "C20–N24": 1.44, "N24–C25": 1.47, "Mo1–N33": 2.05, "C29–N33": 1.46, "N33–C34": 1.45}, "bader_charge_e": -0.95, "bader_charges_e": {"Mo1": 1.32, "C2": 0.3, "N6": -1.09, "C7": 0.29, "C11": 0.29, "N15": -1.08, "C16": 0.29, "C20": 0.14, "N24": -1.08, "C25": 0.28, "C29": 0.33, "N33": -1.03, "C34": 0.34}, "work_function_eV": {"the_layer_alone": 3.69, "with_it": 2.99}, "wavenumbers_cm-1": "1051i 52 64 68 86 97 113 122 142 162 162 176 191 198 202 211 220 229 235 239 249 255 266 274 289 295 299 316 326 336 357 383 441 450 466 505 511 516 526 612 705 889 892 902 926 961 987 990 1021 1040 1044 1052 1065 1075 1078 1085 1095 1102 1105 1113 1127 1168 1174 1181 1205 1348 1356 1360 1371 1375 1379 1385 1387 1391 1395 1399 1402 1403 1409 1413 1416 1426 1429 1438 1442 1449 1451 1648 2628 2746 2778 2833 2842 2857 2864 2868 2868 2886 2889 2900 2908 2926 2927 2971 2984 2987 2991 3003 3038 3068 3083", "to_the_nearest_spectators_Å": ["H8–H(l) 2.57", "H12–N(l) 2.88", "H4–N(l) 3.13"], "structure_Å": "Mo1 0.00 0.00 2.33; C2 -0.91 2.94 2.82; H3 -1.90 2.59 2.48; H4 -0.79 3.98 2.42; H5 -0.90 3.01 3.92; N6 0.18 2.10 2.30; C7 1.40 2.58 2.98; H8 1.50 3.67 2.82; H9 2.30 2.11 2.55; H10 1.36 2.37 4.06; C11 -1.86 -2.21 2.95; H12 -2.79 -2.76 2.70; H13 -1.02 -2.81 2.59; H14 -1.79 -2.09 4.04; N15 -1.89 -0.89 2.29; C16 -3.02 -0.15 2.86; H17 -3.97 -0.66 2.56; H18 -3.07 0.87 2.48; H19 -2.99 -0.15 3.97; C20 1.88 -2.71 2.25; H21 3.07 -3.10 1.42; H22 2.44 -3.06 3.13; H23 0.90 -3.21 2.22; N24 1.80 -1.27 2.13; C25 3.02 -0.70 2.69; H26 3.17 -0.98 3.75; H27 3.92 -1.11 2.15; H28 3.05 0.39 2.60; C29 -0.60 0.51 5.26; H30 -1.26 1.20 4.72; H31 -1.25 -0.14 5.89; H32 0.02 1.10 5.96; N33 0.22 -0.28 4.35; C34 0.95 -1.25 5.14; H35 0.25 -1.83 5.79; H36 1.48 -1.97 4.52; H37 1.67 -0.76 5.83; Mo(s) -1.55 -0.86 0.07; Mo(s) 1.18 -0.77 0.11; Mo(s) 0.32 1.77 0.08; Mo(s) 2.07 -3.39 -0.10; H(l) 2.70 5.86 2.22; N(l) -4.58 -4.43 1.19; N(l) -2.93 5.92 1.20"}}, "notes": ["In RPBE the reactant lies above the free molecule at this structure, so barriers and rates from that state mean little there."], "doubts": ["Some of these results are doubtful; see the notes after them."], "notes_on_the_results": {"doubts": ["In rev-vdW-DF2 1 of 4 starts of Mo(N(CH3)2)4* on the clean face didn't stay as they were. The lowest of those became Mo(N(CH3)2)3* + N(CH3)2*, 0.15 eV above the given state, which may be short-lived."]}, "run_times": ["a search for a fragment's layers with the learned potential PET-MAD (158 atoms): 1,638 s on 16 vCPUs (AMD EPYC).", "anneals by molecular dynamics, and relaxations with a learned potential, and not DFT (116 atoms): 90 s on one shared H100.", "relaxations with a learned potential, and not DFT (116 atoms): 1 s on one shared H100.", "rev-vdW-DF2 relaxation of a slab in our DFT code, 4 runs (116 atoms): 128 to 155 s each on 16 vCPUs (AMD EPYC).", "rev-vdW-DF2 single point on a slab in our DFT code, with a search for lower electronic states, 3 runs (116 atoms): 83 to 622 s each on 16 vCPUs (AMD EPYC).", "a search for a fragment's poses with the learned potential PET-MAD (137 atoms): 849 s on 16 vCPUs (AMD EPYC).", "a search for a step's saddles with the learned potential PET-MAD, 2 runs (137 to 153 atoms): 700 to 1,183 s each on 16 vCPUs (AMD EPYC, Intel Xeon).", "a search for a fragment's poses among spectators with the learned potential PET-MAD (153 atoms): 1,274 s on 16 vCPUs (AMD EPYC).", "rev-vdW-DF2 search for a saddle and its ends in our DFT code, with the learned potential PET-MAD choosing the steps (153 atoms): 2,068 s on 16 vCPUs (AMD EPYC).", "r²SCAN+rVV10 single point on a slab in our DFT code, with a search for lower electronic states, 2 runs (116 to 153 atoms): 358 to 386 s each on 16 vCPUs (AMD EPYC).", "optB88-vdW single point on a slab in our DFT code, with a search for lower electronic states, 2 runs (116 to 153 atoms): 137 s each on 16 vCPUs (AMD EPYC).", "RPBE single point on a slab in our DFT code, with a search for lower electronic states, 2 runs (116 to 153 atoms): 105 to 134 s each on 16 vCPUs (AMD EPYC).", "a run of our DFT code that needed more memory (153 atoms): 332 s on 16 vCPUs (AMD EPYC).", "rev-vdW-DF2 single point on a slab in our DFT code, with a search for lower electronic states (153 atoms): 477 s on 32 vCPUs (Intel Xeon).", "rev-vdW-DF2 force constants of an adsorbate by finite differences in our DFT code, 7 runs (153 atoms): 1,111 to 4,853 s each on 16 vCPUs (AMD EPYC, Intel Xeon)."]}